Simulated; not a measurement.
{"formula": "WMoCr", "space_group": "Amm2", "property": "orbital make-up of the electronic states", "method": {"name": "r²SCAN, with Löwdin's projections of the states", "program": "our DFT code", "known_error": "In our tests on 61 crystals, our DFT code and VASP agreed within 0.05 eV on a centre and 1 point on a share nine times in ten, but another choice of orbitals often changes a share by 10 to 60% of itself, and typically moves a centre by 0.1 eV, or by 0.3 for an early metal's d and 0.7 for a metal's p."}, "notes": ["Our DFT code projects the states on free atoms' orbitals, made orthogonal by Löwdin's method, and our own script averages over energy, so counts and shares are approximate.", "A shell's centre is the mean energy of the middle 80% of its filled states, over all its element's atoms, and its marks are the means around their 10% and 90% points. Its count includes its share of the bonds, so a formally empty shell has one too.", "Energies are from the Fermi level, and states are counted down to −17 eV. A shell may have gaps between its marks, so its centre is a mean and needn't be a level. Weight in a distant band can pull a mark far out, and the centre too.", "Densities of states are of both spins, and are converged to about 5%, except beside narrow peaks and in dips. Those at the Fermi level are averaged over about 0.1 eV, so beside a steep edge they take in its tail.", "The rest of the states lies in shells that aren't named, such as most elements' outer s, or in no orbital, as between the atoms. Most metals' empty p shells aren't projected on, so their neighbours' counts and shares take in part of that weight.", "These states are calculated without spin–orbit coupling, which would split W 5d.", "The remaining notes are on the crystal's structure and ground state.", "r²SCAN puts the magnetic metals Cr, Fe and Co too low in energy beside many of their compounds, so one that has been made can seem unstable, most of all where that element is among its competing phases."], "caution": "The crystal's structure or ground state is in some doubt; see the notes after the results.", "structure": {"cell": {"a": 4.354, "b": 3.071, "c": 12.963}, "sites": [["W", "2a", 0, 0, 0], ["W", "2b", 0.5, 0, 0.1692], ["Mo", "2a", 0, 0, 0.3284], ["Mo", "2b", 0.5, 0, 0.4983], ["Cr", "2a", 0, 0, 0.6676], ["Cr", "2b", 0.5, 0, 0.8302]], "relaxed_in": "r²SCAN", "starting_structure": "a calculated one from the Alexandria database"}, "values": {"filled_shells": {"W 5d": {"electrons_per_atom": 4.9, "centre_eV": -3.06, "lower_mark_eV": -5.0, "upper_mark_eV": -1.2}, "Mo 4d": {"electrons_per_atom": 5.2, "centre_eV": -3.0, "lower_mark_eV": -5.0, "upper_mark_eV": -1.1}, "Cr 3d": {"electrons_per_atom": 5.1, "centre_eV": -2.28, "lower_mark_eV": -4.3, "upper_mark_eV": -0.8}}, "states_at_the_fermi_level_per_eV_per_atom": 0.44, "mean_states_per_eV_per_atom_in_ranges_from_the_fermi_level": {"−1.5 to 0 eV": 0.74, "−0.3 to 0 eV": 0.45, "0 to 0.3 eV": 0.47, "0 to 1.5 eV": 1.11}, "shares_at_the_fermi_level_percent": {"Cr 3d": 36, "Mo 4d": 28, "W 5d": 22, "the rest": 14}, "states_at_the_fermi_level_per_eV_per_atom_of_its_element": {"W 5d": 0.3, "Mo 4d": 0.37, "Cr 3d": 0.48}}, "ground_state": {"method": "r²SCAN", "program": "our DFT code", "energy_above_hull_meV_per_atom": 152, "magnetic_order": "antiferromagnetic"}, "notes_on_the_results": {"notes": ["Within 1.5 eV of the Fermi level the density of states, per eV and atom and averaged over about 0.1 eV, is highest (1.64) at the upper end of that range. Within 1.5 eV of the Fermi level it is lowest (0.44) at +0.10 eV.", "The remaining notes are on the crystal's structure and ground state.", "DFT often gives a metal weak moments that the real one lacks, so this one's may not be real."]}, "run_times": {"this_property": ["Our DFT code, r²SCAN single point with density of states (12 atoms, 288 k-points, 1,575-point k-mesh for the density of states, spin-polarised): 2.0 min on 16 vCPUs (Intel Xeon)."]}}